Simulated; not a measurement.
{"formula": "Os", "space_group": "P6_3/mmc", "property": "the elastic constants, and the bulk, shear and Young's moduli, in a hybrid", "method": {"name": "small strains in a hybrid, starting from the crystal as relaxed in B3LYP", "program": "dft", "run_in": "B3LYP", "as_run": ["The DFT code strained the relaxed crystal in B3LYP. Its stresses are corrected for a coarse k-mesh by runs of r²SCAN. r²SCAN has next to no gap there, so that correction is rough. With unscreened exchange a metal's shear constants may be further off."], "in_general": "The crystal is strained slightly along each independent direction, in the hybrid that relaxed it and its own magnetic order. Each cell's atoms are relaxed on a coarse k-mesh, and r²SCAN's change of stress on a fine one corrects for that, except in a magnetic or correlated insulator, or where a strain nearly closes r²SCAN's gap. The moduli are Hill's means at 0 K. The DFT code relaxes the crystal and each strained cell's atoms, and gives the stresses. Our own scripts combine them and fit the constants."}, "caution": "Some of these results are doubtful; see the notes after them.", "values": {"bulk_modulus_in_GPa": 401, "shear_modulus_in_GPa": 260, "Young's_modulus_in_GPa": 642}, "structure": {"cell": {"a": 2.767, "c": 4.336}, "sites": [["Os", "2c", "1/3", "2/3", 0.25]], "relaxed_in": "B3LYP", "starting_structure": "a measured one from the Crystallography Open Database"}, "notes_on_the_results": {"notes": ["The DFT code strained the relaxed crystal in B3LYP. Its stresses are corrected for a coarse k-mesh by runs of r²SCAN. r²SCAN has next to no gap there, so that correction is rough. With unscreened exchange a metal's shear constants may be further off.", "Elastic constants in GPa (atoms relaxed under strains of about 2%, x along a and y in the plane of a and b): C₁₁ = 722, C₁₂ = 219, C₁₃ = 229, C₃₃ = 823, C₄₄ = 260.", "A polycrystal, by Hill's mean: bulk modulus 401 GPa, shear modulus 260 GPa, Young's modulus 642 GPa, Poisson's ratio 0.23.", "With 2,560 k-points on the coarse mesh in place of 1,764, the bulk and shear moduli are 401 and 267 GPa, and single strains' stiffnesses move by up to 3%.", "Held at the hybrid's lattice and not its own, and with its atoms relaxed, r²SCAN gives a bulk modulus of 381 GPa and a shear modulus of 258 GPa."], "on_the_method": {"caveats": ["With 2,560 k-points on the coarse mesh in place of 1,764, the bulk and shear moduli are 401 and 267 GPa, and single strains' stiffnesses move by up to 3%."]}}, "run_times": {"this_calculation": ["r²SCAN relaxation in a fixed cell for the elastic constants, 5 runs (2 atoms, 15,979 k-points): from 3 s (1 step) to 2.0 min (4 steps) on 16 vCPUs, summing to 3.5 min.", "B3LYP relaxation in a fixed cell for the elastic constants, 4 runs (2 atoms, 1,764 k-points): from 23 s (1 step) to 9.2 min (3 steps) on 16 vCPUs, summing to 13 min.", "r²SCAN single point for the elastic constants, 10 runs (2 atoms): from 2 s (1,764 k-points) to 9 s (2,560 k-points) on 4 vCPUs (Intel Xeon), summing to 55 s.", "r²SCAN single point for the elastic constants, 2 runs (2 atoms, 15,979 k-points): 7 s each on 16 vCPUs (AMD EPYC).", "B3LYP single point for the elastic constants, 4 runs (2 atoms, 2,560 k-points): 64 s to 2.5 min each on 16 vCPUs (Intel Xeon), summing to 7.7 min.", "Together these used 6.6 vCPU-hours."]}}